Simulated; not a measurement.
{"formula": "SrSi7N10", "space_group": "Pc", "property": "point defect", "of": {"defect": "N vacancy", "site": ["N", "2a", 0.6319, 0.1298, 0.3006]}, "method": {"name": "HSE06 supercell at one k-point, with the atoms held where r²SCAN left them after a search in PBEsol, and corrected for its size", "program": "VASP 6.6.1, with our DFT code for the band gap and the permittivities, and pydefect 0.10.1 for the correction", "known_error": "Seven anion vacancies' levels were 0.5 eV from measured ones on average."}, "notes": ["Only the nearest neighbours are listed, so longer bonds may be left out.", "The remaining notes are on the crystal's structure and ground state.", "The gap in r²SCAN is typically 20 to 30% too narrow, by our tests."], "caution": "Some of these results are doubtful; see the notes after them.", "structure": {"cell": {"a": 6.835, "b": 6.729, "c": 9.61, "beta": 106.11}, "sites": [["Sr", "2a", 0.005, 0.0507, 0.0054], ["Si", "2a", 0.1015, 0.3761, 0.3556], ["Si", "2a", 0.2852, 0.3654, 0.6721], ["Si", "2a", 0.4121, 0.0258, 0.3372], ["Si", "2a", 0.467, 0.3708, 0.9773], ["Si", "2a", 0.5972, 0.0267, 0.649], ["Si", "2a", 0.6548, 0.3805, 0.2811], ["Si", "2a", 0.8419, 0.395, 0.5913], ["N", "2a", 0.0635, 0.3821, 0.532], ["N", "2a", 0.2037, 0.156, 0.3335], ["N", "2a", 0.2471, 0.416, 0.8405], ["N", "2a", 0.3827, 0.1317, 0.6879], ["N", "2a", 0.4524, 0.4619, 0.1411], ["N", "2a", 0.5043, 0.1175, 0.9931], ["N", "2a", 0.6319, 0.1298, 0.3006], ["N", "2a", 0.6644, 0.4986, 0.4406], ["N", "2a", 0.7952, 0.1659, 0.6437], ["N", "2a", 0.872, 0.422, 0.2263]], "relaxed_in": "r²SCAN", "starting_structure": "a calculated one from the Materials Project"}, "values": {"host_band_gap_eV": 5.32, "stable_charges": [3, 1, 0, -1, -2, -3], "further_charges_may_be_stable": true, "transition_levels": [{"charges": "+3/+1", "above_valence_band_eV": 1.3, "below_conduction_band_eV": 4.02}, {"charges": "+1/0", "above_valence_band_eV": 2.96, "below_conduction_band_eV": 2.36}, {"charges": "0/-1", "above_valence_band_eV": 3.15, "below_conduction_band_eV": 2.17}, {"charges": "-1/-2", "above_valence_band_eV": 4.48, "below_conduction_band_eV": 0.84}, {"charges": "-2/-3", "above_valence_band_eV": 4.78, "below_conduction_band_eV": 0.55}]}, "ground_state": {"method": "r²SCAN", "program": "our DFT code", "energy_above_hull_meV_per_atom": 16, "magnetic_order": "none"}, "notes_on_the_results": {"notes": ["Charges from +3 to −3 were calculated, in a supercell of 72 atoms whose images lie 9.6 Å apart. There, at one mean-value k-point, away from Γ, VASP relaxed 19 defect structures with PBEsol, and then, with r²SCAN, the best at each charge that the defect held. A relaxation stops, often at its first step in the second functional, once it is predicted to gain under 4 meV more in the first or 8 meV in the second, and that gain is counted. One that runs out of steps may have up to 50 meV left. The size correction (after Kumagai and Oba) uses a static permittivity of 9 to 25 by axis. Of three sites it is on the one that is lowest at a charge of +3, by 0.39 and 2.49 eV in PBEsol. Its other charges were started only there, and on another site its levels may differ. Of the ten sites that N has, only three were calculated.", "VASP then ran HSE06 on seven of the defect's structures and on the perfect cell, with the atoms held. Those are the states that were stable in r²SCAN or might become so, and the hybrid hasn't tested any other charge. The valence-band top is the perfect cell's highest level, moved by r²SCAN's step from its k-point to the true top, and the gap of 5.3 eV is HSE06's by our DFT code.", "As the Fermi level rises through the gap, the defect's charge goes from +3 to +1, then 0, then −1, then −2, then −3. (+3/+1) lies 1.30 eV above the valence-band top and 4.02 eV below the conduction-band bottom. It takes more than one electron at once (negative U), and there the charge +2 lies 0.27 eV higher. (+1/0) lies 2.96 eV above the valence-band top and 2.36 eV below the conduction-band bottom. (0/−1) lies 3.15 eV above the valence-band top and 2.17 eV below the conduction-band bottom. (−1/−2) lies 4.48 eV above the valence-band top and 0.84 eV below the conduction-band bottom. (−2/−3) lies 4.78 eV above the valence-band top and 0.55 eV below the conduction-band bottom.", "Counting from the valence-band top, the study from r²SCAN's energies, in the same gap, has (+3/+1) at 1.21 eV; (+1/0) at 2.97 eV; (0/−1) at 3.24 eV; (−1/−2) at 4.45 eV; (−2/−3) at 4.84 eV.", "At a charge of +3, one Si atom nearby moves 1.2 Å away from the site, and then has 4 N at 1.69 to 1.83 Å. At a charge of +1, its 3 nearest Si (at first 1.71 to 1.78 Å away) move by up to 0.1 Å outwards and 0.2 Å inwards. At a charge of 0, with one unpaired electron and 66% of the atoms' spin on two Si and one N, its 3 nearest Si (at first 1.71 to 1.78 Å away) move by up to 0.1 Å outwards and 0.3 Å inwards. At a charge of −1, its 3 nearest Si (at first 1.71 to 1.78 Å away) move by up to 0.1 Å outwards and 0.4 Å inwards. At a charge of −2, with one unpaired electron and 41% of the atoms' spin on one Si and one Sr, its 3 nearest Si (at first 1.71 to 1.78 Å away) move by up to 0.5 Å inwards.", "The study in r²SCAN has these doubts, which the hybrid hasn't tested. With the Fermi level at the conduction-band bottom, Si on N's site and a distant vacancy of Si together cost 1.2 eV less, so there this vacancy may turn into such a pair.", "The charge 0 is stable by only 0.09 eV, which is within this method's error, so it may not be stable at all. In the study in r²SCAN, the last electron at a charge of −3 is bound hardly more deeply, if at all, than one that traps itself in the perfect crystal, which gains perhaps 0.70 eV with its self-interaction avoided. So it may belong or pass to the host, and that charge may not be stable. HSE06 often makes so wide a gap too narrow, by a few tenths of an eV or, in the widest, by over 2 eV, so levels may lie further from one edge or both than is given, and one just inside the true gap may be missed."]}, "run_times": {"this_property": ["Our DFT code, r²SCAN single point (36 atoms, 24 k-points): 22 s on 4 vCPUs (AMD EPYC).", "Our DFT code, HSE06 single point with band energies (36 atoms, 12 k-points, bands at 1 k-point): 1.8 min on 16 vCPUs (AMD EPYC).", "Our DFT code, r²SCAN single point with band energies (36 atoms, 48 k-points, bands at 4 k-points): 13 s on 16 vCPUs (AMD EPYC).", "Our DFT code, r²SCAN DFPT Γ-point phonons, permittivity and Born charges with their ground state (36 atoms, 24 k-points, further k-points of its own for the field's response): 1.7 min on 16 vCPUs (AMD EPYC).", "pydefect, finite-size charge corrections, 28 runs: 2 to 3 s each on 4 vCPUs (AMD EPYC), summing to 67 s.", "Its runs, timed or not, include those on the perfect crystal, and the semilocal search for the defect's structures."]}}